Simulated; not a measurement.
{"formula": "ZnRuO4", "space_group": "P2/c", "property": "altermagnetism and spin splitting", "method": {"name": "r²SCAN", "program": "dft", "known_error": "Its classing of a given order agreed with a second analysis for all 137 antiferromagnets in our tests, so it is as sure as the calculated order and structure."}, "notes": ["These values belong to the calculated collinear order, which may well not be the real one, and another order would have others.", "In the calculated order, spins are opposed in half of the Ru–Ru pairs at 3.09 Å. The real crystal's pattern can be another.", "The remaining notes are on the crystal's structure and ground state.", "r²SCAN can choose the wrong magnetic order, or give one to a crystal that really has none."], "caution": "The crystal's structure or ground state is in some doubt; see the notes after the results.", "values": {"is_altermagnet": false, "largest_spin_moment_within_a_sphere_μB": 0.8}, "structure": {"cell": {"a": 4.575, "b": 5.546, "c": 5.027, "beta": 92.31}, "sites": [["Zn", "2e", 0, 0.1709, 0.25], ["Ru", "2f", 0.5, 0.6625, 0.25], ["O", "4g", 0.2374, 0.1314, 0.6033], ["O", "4g", 0.2838, 0.3869, 0.0706]], "relaxed_in": "r²SCAN", "starting_structure": "a calculated one from the Open Quantum Materials Database"}, "ground_state": {"method": "r²SCAN", "program": "dft", "energy_above_hull_meV_per_atom": 45, "magnetic_order": "antiferromagnetic"}, "notes_on_the_results": {"notes": ["It isn't an altermagnet, since a translation takes one spin's atoms to the other's, which makes the two spins' bands the same at every k-point. None of the orders that were searched is one.", "The remaining notes are on the crystal's structure and ground state.", "In its magnetic order, a distortion strains the crystal by up to 0.2% and shifts atoms by up to 0.01 Å, which is averaged out in the structure that is given.", "Without a U, the gap in r²SCAN of a compound with moments on an open d shell can be several times too narrow.", "The ground state leaves out spin–orbit coupling, which is strong on Ru, and can change or remove the moments, and with them the order and any gap."]}}